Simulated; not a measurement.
{"formula": "Ba2P2Se6", "space_group": "R-3", "property": "spin–orbit splittings at the band edges", "method": {"name": "r²SCAN with spin–orbit coupling", "program": "dft", "known_error": "In our tests on 11 semiconductors with no atom heavier than tellurium, r²SCAN's split-off energies were typically 5% under the measured ones (in Carrier and Wei, arXiv:cond-mat/0403409), while its gaps are usually too narrow, and its spin splittings have had only one test against measurement (Sakano et al., arXiv:1205.3005)."}, "notes": ["The bands, and so the gap, were made self-consistent with spin–orbit coupling, with no atom moved.", "The crystal has an inversion, which with time reversal keeps every level twofold, so no band's spins are split.", "Coordinates of k are in the reciprocal axes of the conventional cell.", "The remaining notes are on the crystal's structure and ground state.", "The gap in r²SCAN+rVV10 is typically 20 to 30% too narrow, by our tests."], "structure": {"cell": {"a": 7.075, "c": 19.526}, "sites": [["Ba", "6c", 0, 0, 0.243], ["P", "6c", 0, 0, 0.4436], ["Se", "18f", 0.0066, 0.4781, 0.7471]], "relaxed_in": "r²SCAN+rVV10", "starting_structure": "a guess, made by putting other elements into another crystal's structure, and relaxing or resizing it with learned potentials"}, "values": {"r²SCAN_gap_without_the_coupling_eV": 1.6, "r²SCAN_gap_with_the_coupling_eV": 1.55, "valence_top_at": "Γ", "conduction_bottom_at": "zone-boundary point k = (0, 0, 1.5)", "valence_spin_splitting_meV": 0, "valence_spin_splitting_coefficient_α_eV_Å": 0, "conduction_spin_splitting_meV": 0, "conduction_spin_splitting_coefficient_α_eV_Å": 0}, "ground_state": {"method": "r²SCAN+rVV10", "program": "dft", "energy_above_hull_meV_per_atom": 50, "magnetic_order": "none"}, "notes_on_the_results": {"notes": ["Without the coupling, neither edge is a threefold level that lies clear of the other bands, so no split-off energy is given.", "The remaining notes are on the crystal's structure and ground state.", "The crystal lies 50 meV per atom above another structure of this formula, a measured one (COD 1536191) in space group P2_1/c."]}, "run_times": {"this_property": ["r²SCAN single point, 2 runs (10 atoms): 8 s (50 k-points) and 15 s (162 k-points) on 4 vCPUs (AMD EPYC).", "r²SCAN single point with band energies, 2 runs (10 atoms, 50 k-points): 11 s (bands at 21 k-points) and 18 s (bands at 41 k-points) on 4 vCPUs (AMD EPYC).", "r²SCAN+SOC single point with band energies (10 atoms, 50 k-points, with a search for the band edges over many further k-points): 19 s on 16 vCPUs (AMD EPYC).", "Together these used 8.5 vCPU-minutes."]}}